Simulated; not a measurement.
{"formula": "Sb2Te3", "space_group": "P-3m1", "property": "surface energy and band edges", "of": {"face": "(0 1 -1 3)", "termination": "Te, with Sb at 0.38 Å beneath it as cut"}, "method": {"name": "r²SCAN+rVV10 on a slab, with HSE06 for the band edges that are marked so", "program": "dft", "known_error": "In our tests on ten faces, ionisation energies were on average 0.4 eV off in HSE06 and 0.8 in r²SCAN, and up to 1.1 and 1.7 too low (MgO), and seven faces' affinities 0.3 and 0.4 eV off on average, and up to 0.9 and 1.2; the surface energy is untested."}, "notes": ["Layers, chains or molecules can stay where the learned potential left them, with forces under the limit, so the outer atoms' moves are unsure.", "The cut breaks 6.1 Sb–Te (3.00 to 3.16 Å) bonds per nm², for the two new faces together.", "The slab is bare and stoichiometric. A learned potential (PET-OMat) chose its cut and starting positions, from which r²SCAN+rVV10 relaxed it, with its middle held. A reconstruction may have been missed.", "The remaining notes are on the crystal's structure and ground state.", "Without spin–orbit coupling, a narrow gap in r²SCAN+rVV10 of a compound of Sb, Te, Hg or Tl can be too wide as well as too narrow.", "With spin–orbit coupling a gap in r²SCAN+rVV10 is usually too narrow, so it needn't be nearer the real one than the gap without."], "caution": "Some of these results are doubtful; see the notes after them.", "structure": {"cell": {"a": 4.267, "c": 10.584}, "sites": [["Sb", "2d", "1/3", "2/3", 0.1876], ["Te", "1a", 0, 0, 0], ["Te", "2d", "1/3", "2/3", 0.6514]], "relaxed_in": "r²SCAN+rVV10", "starting_structure": "a calculated one from the Open Quantum Materials Database", "slab": {"atoms": 40, "thickness_A": 20.4, "surface_cell": {"a": 4.27, "b": 15.48, "gamma": 97.9}}}, "values": {"surface_energy_J_per_m2": 0.32, "ionisation_energy_eV": 4.62, "electron_affinity_eV": 4.25, "ionisation_energy_hse06_eV": 4.69, "electron_affinity_hse06_eV": 4.13, "gap_at_face_eV": 0.36, "tensile_surface_stress_averaged_over_directions_N_per_m": -0.1, "outer_atoms_move_out_from_slab_middle_A": {"Te": -0.09}}, "ground_state": {"method": "r²SCAN+rVV10", "program": "dft", "energy_above_hull_meV_per_atom": 0, "magnetic_order": "none"}, "notes_on_the_results": {"notes": ["The values leave out spin–orbit coupling, which takes the crystal's gap from 0.36 to 0.00 eV, and can move both band edges. If it inverts the bands, the real face may have states that cross the gap."]}, "run_times": {"this_property": ["The learned potential PET-OMat, first guess at the structure, which DFT may not use (5 atoms): 10 s on 4 vCPUs (AMD EPYC).", "The learned potential PET-OMat, screening and relaxations of candidate slabs, 2 runs (at most 128 atoms): 31 s (1 face) and 78 s (13 faces) on 16 vCPUs (Intel Xeon).", "r²SCAN+rVV10 relaxation in a fixed cell (5 atoms, 36 k-points, cell with vacuum, 4 steps): 11 s on 4 vCPUs (AMD EPYC).", "r²SCAN+rVV10 relaxation in a fixed cell, 3 runs (cell with vacuum): from 7 s (10 atoms, 36 k-points, 2 steps) to 76 s (40 atoms, 12 k-points, 7 steps) on 16 vCPUs (AMD EPYC), summing to 2.3 min.", "r²SCAN+rVV10 single point, 5 runs: from 5 s (5 atoms, 16 k-points, cell with vacuum) to 14 s (5 atoms, 196 k-points) on 4 vCPUs (AMD EPYC), summing to 43 s.", "r²SCAN+rVV10 single point, 3 runs (cell with vacuum): from 18 s (30 atoms, 8 k-points) to 30 s (40 atoms, 14 k-points) on 16 vCPUs (AMD EPYC), summing to 76 s.", "r²SCAN+rVV10 single point with band energies, 2 runs: 7 s (5 atoms, 144 k-points, bands at 1 k-point) and 15 s (10 atoms, 49 k-points, bands at 16 k-points, cell with vacuum) on 4 vCPUs (AMD EPYC).", "r²SCAN+rVV10 single point with band energies (40 atoms, 14 k-points, bands at 26 k-points, cell with vacuum): 1.7 min on 16 vCPUs (AMD EPYC).", "HSE06 single point with band energies (5 atoms, 144 k-points, bands at 5 k-points): 15 s on 16 vCPUs (AMD EPYC).", "HSE06 single point, 2 runs (cell with vacuum): 9 s (5 atoms, 16 k-points) and 2.5 min (30 atoms, 8 k-points) on 16 vCPUs (AMD EPYC).", "Together these used 2.8 vCPU-hours.", "These runs were for 2 cuts of its faces together."]}}